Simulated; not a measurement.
{"formula": "YAgHfS4", "space_group": "Imma", "property": "orbital make-up of the electronic states", "method": {"name": "r²SCAN, with Löwdin's projections of the states", "program": "our DFT code", "known_error": "In our tests on 61 crystals, our DFT code and VASP agreed within 0.05 eV on a centre and 1 point on a share nine times in ten, but another choice of orbitals often changes a share by 10 to 60% of itself, and typically moves a centre by 0.1 eV, or by 0.3 for an early metal's d and 0.7 for a metal's p."}, "notes": ["Our DFT code projects the states on free atoms' orbitals, made orthogonal by Löwdin's method, and our own script averages over energy, so counts and shares are approximate.", "A shell's centre is the mean energy of the middle 80% of its filled states, over all its element's atoms, and its marks are the means around their 10% and 90% points. Its count includes its share of the bonds, so a formally empty shell has one too.", "The shares of the highest filled and the lowest empty state are means over any states that are degenerate with them. Those within 0.3 eV can differ, since a flatter band nearby can outweigh that state.", "The rest of the states lies in shells that aren't named, such as most elements' outer s, or in no orbital, as between the atoms. Most metals' empty p shells aren't projected on, so their neighbours' counts and shares take in part of that weight.", "The d shell of Y is wide enough to take in part of the neighbours' states, so its weight in the filled states can be too high.", "These states are calculated without spin–orbit coupling, which would split Hf 5d.", "The remaining notes are on the crystal's structure and ground state.", "r²SCAN puts Cu's and Ag's filled d levels too high, so such a compound's gap is typically 0.6 to 1.1 eV too narrow, and can close."], "structure": {"cell": {"a": 7.56, "b": 7.89, "c": 11.002}, "sites": [["Ag", "4e", 0, 0.25, 0.6291], ["Y", "4a", 0, 0, 0], ["Hf", "4c", 0.25, 0.25, 0.25], ["S", "8h", 0, 0.0276, 0.249], ["S", "8i", 0.2439, 0.25, 0.0198]], "relaxed_in": "r²SCAN", "starting_structure": "a calculated one from the Alexandria database"}, "values": {"filled_shells": {"Ag 4d": {"electrons_per_atom": 9.8, "centre_eV": -2.96, "lower_mark_eV": -4.2, "upper_mark_eV": -1.2}, "Y 4d": {"electrons_per_atom": 1.7, "centre_eV": null, "lower_mark_eV": null, "upper_mark_eV": -1.2}, "Hf 5d": {"electrons_per_atom": 2.5, "centre_eV": null, "lower_mark_eV": null, "upper_mark_eV": -1.6}, "S 3p": {"electrons_per_atom": 4.8, "centre_eV": -2.7, "lower_mark_eV": -4.4, "upper_mark_eV": -1.0}}, "shares_within_0.3_eV_of_the_valence_band_top_percent": {"S 3p": 75, "Ag 4d": 19, "Hf 5d": 2, "Y 4d": 1, "the rest": 3}, "shares_within_0.3_eV_of_the_conduction_band_bottom_percent": {"Hf 5d": 65, "S 3p": 9, "Y 4d": 9, "Ag 4d": 1, "the rest": 17}, "shares_of_the_highest_filled_state_percent": {"S 3p": 78, "Ag 4d": 19, "the rest": 2}, "shares_of_the_lowest_empty_state_percent": {"Hf 5d": 63, "Y 4d": 10, "S 3p": 5, "Ag 4d": 1, "the rest": 22}}, "ground_state": {"method": "r²SCAN", "program": "our DFT code", "energy_above_hull_meV_per_atom": 0, "magnetic_order": "none"}, "notes_on_the_results": {"notes": ["Part of Y 4d lies far down, among the s bands, which pull its lower mark down to −12.3 eV, and can pull its centre too, which comes out at −3.82 eV, so neither is given as a value.", "Part of Hf 5d lies far down, among the s bands, which pull its lower mark down to −11.5 eV, and can pull its centre too, which comes out at −3.97 eV, so neither is given as a value.", "Energies are from the valence-band top, and states are counted down to −12 eV, or −17 for Y 4d, Hf 5d and S 3p. A shell may have gaps between its marks, so its centre is a mean and needn't be a level. Weight in a distant band can pull a mark far out, and the centre too."]}, "run_times": {"this_property": ["Our DFT code, r²SCAN single point with density of states (14 atoms, 5×5×5 k-mesh, 10×10×10 k-mesh for the density of states): 38 s on 16 vCPUs (AMD EPYC)."]}}